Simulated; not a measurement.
{"formula": "ZnGeAs2", "space_group": "I-42d", "property": "point defect", "of": {"defect": "Zn on Ge's site"}, "method": {"name": "r²SCAN supercell at one k-point, searched from several starting structures in PBEsol, corrected for its size, and set against HSE06's band edges", "program": "VASP 6.6.1, with our DFT code for the band edges and the permittivity, and pydefect 0.10.1 for the correction", "known_error": "This sort of defect wasn't checked systematically, but donors' levels deeper than 0.1 eV were 0.4 eV from measured ones on average, and anion vacancies' 0.6 eV; formation energies were 0.5 eV off for Schottky and Frenkel pairs, nearly all in halides, and a like calculation of neutral oxygen vacancies was 0.8 eV off."}, "notes": ["Charges from 0 to −2 were calculated, in a supercell of 48 atoms whose images lie 10.6 Å apart. There, at one k-point, VASP relaxed seven defect structures with PBEsol, and then, with r²SCAN, the best at each charge that the defect held. A relaxation stops, often at its first step in the second functional, once it is predicted to gain under 4 meV more in the first or 8 meV in the second, and that gain is counted. One that runs out of steps may have up to 50 meV left. The size correction (after Kumagai and Oba) uses a static permittivity of 15.0 to 15.5 by axis."], "caution": "Some of these results are doubtful; see the notes after them.", "values": {"host_band_gap_eV": 1.03, "stable_charges": [0, -1, -2], "further_charges_may_be_stable": true, "transition_levels": [{"charges": "0/-1", "above_valence_band_eV": 0.07, "below_conduction_band_eV": 0.96, "kind": "probably a shallow acceptor"}, {"charges": "-1/-2", "above_valence_band_eV": 0.3, "below_conduction_band_eV": 0.73}], "formation_energy_with_fermi_level_at_valence_band_top_eV": {"0": 0.93, "-1": 1.0, "-2": 1.3}, "formation_energy_with_fermi_level_in_mid_gap_eV": 0.27, "growth_for_these_energies": {"favours_the_defect": "most", "chemical_potentials_from_elements_at_0_K_eV": {"Zn": -0.22, "Ge": -0.24}, "in_equilibrium_with": ["solid ZnAs₂ from the Materials Project", "solid Zn₃As₂ from the Materials Project"]}, "opposite_growth": {"chemical_potentials_from_elements_at_0_K_eV": {"Zn": -0.67, "Ge": 0.0}, "in_equilibrium_with": ["solid GeAs from the Materials Project"], "adds_to_formation_energy_eV": 0.7}, "unpaired_electrons": {"0": 0, "-1": 1, "-2": 0}}, "structure": {"cell": {"a": 5.672, "c": 11.203}, "sites": [["Zn", "4a", 0, 0, 0], ["Ge", "4b", 0, 0, 0.5], ["As", "8d", 0.2509, 0.25, 0.125]], "relaxed_in": "r²SCAN", "starting_structure": "a measured one from the Crystallography Open Database"}, "ground_state": {"method": "r²SCAN", "program": "our DFT code", "energy_above_hull_meV_per_atom": 0, "magnetic_order": "none"}, "notes_on_the_results": {"notes": ["Aligned by the mean electrostatic potential, HSE06's valence-band top lies 0.18 eV below r²SCAN's, and its conduction-band bottom 0.24 eV above r²SCAN's, whose gap is 0.61 eV with the supercell's settings. Unless it is said below, a deep level stays put while those edges move, so its depth changes by that edge's shift.", "At a charge of 0 and −1 the hole has a wide orbital made of the band's own states, so that hole's energy is counted from the valence-band top, and moves with it from r²SCAN to HSE06.", "At a charge of −2, it has 4 As at 2.42 Å, where Ge had 4 As at 2.44 Å. At a charge of −1, with one unpaired electron, it has 4 As at 2.41 to 2.45 Å, where Ge had 4 As at 2.44 Å. At a charge of 0, it has 4 As at 2.39 to 2.47 Å, where Ge had 4 As at 2.44 Å.", "The following capture's numbers are only for information, and aren't settled, since a carrier has a wide orbital, which so small a cell confines. At a charge of −1 the defect can capture an electron from the conduction-band bottom, which frees 0.73 eV. The atoms then move, by 0.9 amu^½ Å in mass-weighted distance, and give 0.06 eV to phonons, so the emission peaks at 0.67 eV. Of that relaxation, 0.02 eV is the correction for the cell's size, mostly for the ions' polarisation beyond it. The motion and its forces are only those within the cell. They relax too little within the cell for the phonons' energy to be told from noise, but by a classical estimate the band is 0.13 eV wide at half its height at 300 K. As it came, that energy is 26 meV, for a Huang–Rhys factor of 2.4, which is only for information. The two states' parabolas cross 1.8 eV up, which is the classical barrier to capture without light. Any error in HSE06's gap passes into these energies.", "No run was made at a positive charge, since the search stops where PBEsol shows no level of the defect's own for more holes, so such a state isn't ruled out.", "With the Fermi level less than 0.38 eV below the conduction-band bottom its energy is below zero, so it would form until it had pushed the Fermi level back.", "The level (0/−1) is probably shallow, since nearly all of its depth is the correction for the cell's size. The charge −1 is stable by only 0.12 eV, which is within this method's error, so it may not be stable at all. Only the nearest neighbours are listed, so longer bonds may be left out.", "The remaining notes are on the crystal's structure and ground state.", "Only estimates put some other structures of this formula higher, so one may still be lower. They rest partly on a stored DFT result in our DFT code's r²SCAN+rVV10, shifted by a fit to the scale of our DFT code's r²SCAN, and partly on a structure that a learned potential relaxed, and DFT didn't.", "At its size, the gap in r²SCAN is typically 20 to 40% too narrow, by our tests, and can be under half the real one."]}, "run_times": {"this_property": ["Our DFT code, r²SCAN single point (8 atoms, 75 k-points): 9 s on 4 vCPUs (AMD EPYC).", "Our DFT code, HSE06 single point with band energies (8 atoms, 75 k-points, bands at 2 k-points): 41 s on 16 vCPUs (AMD EPYC).", "Our DFT code, r²SCAN single point with band energies (8 atoms, 5×5×5 k-mesh, bands at 4 k-points): 22 s on 4 vCPUs (AMD EPYC).", "Our DFT code, r²SCAN DFPT Γ-point phonons, permittivity and Born charges with their ground state (8 atoms, 200 k-points, 4,320-point k-mesh for the field's response in a reduced basis): 29 min on 32 vCPUs (Intel Xeon).", "pydefect, finite-size charge corrections, 7 runs: 2 to 3 s each on 4 vCPUs (AMD EPYC), summing to 16 s.", "Its runs, timed or not, include those on the perfect crystal, and any on an element, but not those behind its hull of competing phases."]}}